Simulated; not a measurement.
{"step": "Hf(NH3)(Cp)* → Hf(Cp)* + NH3*", "abbreviations": {"Cp": "cyclopentadienyl, C5H5"}, "face": "HfN(100)", "about": "Part of a network of reactions for the thermal atomic layer deposition of HfN on itself. The slab was cut from the crystal at rev-vdW-DF2's lattice (a = 4.529 Å), and is 6.9 Å thick, with its lowest 50% of atoms held and Hf and N outermost. In rev-vdW-DF2 it had the lowest surface energy of 6 endings with the film's own formula, of 6 low-index faces that aren't polar, each in its smallest cell. In rev-vdW-DF2's tests of this slab with Cl, CO and an adatom, a finer k-mesh than the energies' moved an energy of adsorption by up to 0.02 eV (1.1%), a wider cell (where the site was the same) by 0.01 eV (0.6%), and more held layers by 0.07 eV (3.0%), where the percentages are of those energies' mean size. Its low work function can bring the program's warning of density in the vacuum, but 7.5 Å more vacuum moved the energies of NH₃, NH₂ and Br by at most 0.001 eV (0.1% of their binding). Vibrations are taken on a rigid slab, so by the reduced mass the stretch of a bond to one of its N, other than H's, can be a quarter or more too low.", "method": "Plane-wave PAW DFT in our DFT code. rev-vdW-DF2 made the structures and vibrations, from starts that learned potentials proposed, and r²SCAN+rVV10, optB88-vdW and RPBE are single points on those structures. optB88-vdW is close kin to rev-vdW-DF2, so their agreement shows little, and RPBE has no dispersion, so it binds large fragments too weakly. A star marks what is adsorbed. Each fragment is alone in its cell on a clean face, where a film that grows is crowded and rough. Energies are electronic, with no zero-point energy unless they say so. The slab is Hf40N40, with its lowest 40 atoms held, in a cell of 1.03 nm² by 25 Å, with a dipole correction. Its k-mesh is 2×2 shifted for structures and 3×3 for energies, which are extrapolated from a Gaussian smearing of 0.2 eV. Each energy had a search for lower electronic states. rev-vdW-DF2's also tested for a magnet, and the other methods have spin only where it found one. Wavenumbers are with the slab held still, so by the reduced mass the stretch of a bond to one of its atoms is too low, by up to about half where that atom is much the lighter. Reactants and products are each at their lowest found, and apart, from runs that aren't among those timed here. Atoms count as bonded within 1.22 times the sum of their covalent radii plus 0.1 Å, and hollows of different stacking aren't told apart.", "search": "The learned potential PET-MAD began 18 scans and 40 guesses with the bonds half made, and refined the lowest, which it also tried at 24 other places. Another learned potential climbed from 32 copies of the lowest tops. DFT tried 1 of the lowest paths, and a lower one may exist. Moves between sites and conformers are taken to be faster than the step. One calculator jumped between all these structures, which is the likely cause of any warning on its trajectory's energy.", "known_errors": ["Against 15 barriers of small molecules on Ru, Rh, Ir and NiAl, derived from measurements (three are those of functionals that match molecular beams, one of them RPBE), the mean absolute error was 0.41 eV (46% of the mean size) in rev-vdW-DF2, 0.50 (55%) in r²SCAN+rVV10, 0.35 (39%) in optB88-vdW and 0.16 (18%) in RPBE. On average rev-vdW-DF2 put the 7 from the gas 0.56 eV (77%) too low, the 5 splittings on the surface 0.29 eV (31%) too low and the 3 recombinations 0.28 eV (22%) too high. In rev-vdW-DF2, 29 differences between them of over 0.2 eV (0.87 on average) were 58% off, and 86% had the right sign. So rev-vdW-DF2 missed our pass mark (0.2 eV and 25%, with differences under 50% off and 85% right in sign). RPBE met it. Trends between faces are barely tested. No measured case had a halogen, a precursor or a large ligand, or was on Mo or a silicide.", "In all 26 whole reactions that were checked against tabulated enthalpies (of metal halides, carbonyls and RuO₄), all four methods put the way from the gaseous precursor to the film too far uphill, by a mean 1.6 to 1.9 eV a molecule (47% to 57% of the mean size). Their spread doesn't show this error, and how it's shared among the steps is unknown.", "A random 162 steps were searched again on PET-MAD alone, about three times as hard and from another seed. In rev-vdW-DF2 its top was over 0.1 eV lower (about 14% of a typical barrier) in 24, and that much higher in 11. Only 10 of the lower ones were converged saddles that lead to the products, and those were at most 0.5 eV lower.", "As a test of the program alone, VASP made r²SCAN+rVV10 single points on the same structures for 1099 steps of smaller fragments without spin. Its barriers differed from our DFT code's by a mean 0.004 eV (0.6% of their mean size), and by at most 0.03."], "outcome": "On the lowest proposed path DFT couldn't converge this step's saddle, so the barrier is only an estimate, which may be too high or too low. The top is no stationary point: DFT relaxed it with its reacting coordinates held where PET-MAD's path was highest, and with springs on any other bond within the adsorbate that was about to part. ", "reaction_energy_eV": {"rev-vdW-DF2": -0.23, "r²SCAN+rVV10": -0.4, "optB88-vdW": -0.28, "RPBE": -0.61, "range": "0.38 eV, 100% of their mean size (0.17 eV without RPBE)", "signs": "agree"}, "in_rev-vdW-DF2": {"apart": {"Hf(NH3)(Cp)*": "Hf to 4 Hf and 1 N; C to 1 Hf; H to 1 Hf", "Hf(Cp)*": "Hf to 4 Hf and 1 N", "NH3*": "N to 1 Hf"}, "at_the_top": {"bonds_to_the_slab_Å": {"Hf1–N(s)": [2.12], "Hf1–Hf(s)": [3.08, 3.13, 3.15, 3.19]}, "own_bonds_Å": {"Hf1–C2": 2.53, "Hf1–C4": 2.56, "C2–C4": 1.42, "Hf1–C6": 2.55, "C4–C6": 1.42, "Hf1–C8": 2.51, "C6–C8": 1.42, "Hf1–C10": 2.5, "C2–C10": 1.43, "C8–C10": 1.42}, "bader_charge_e": 0.1, "bader_charges_e": {"Hf1": 0.84, "C2": -0.17, "C4": -0.16, "C6": -0.15, "C8": -0.17, "C10": -0.17, "N12": -1.1}, "work_function_eV": {"clean": 2.87, "with_it": 3.17}, "d_band_centre_of_the_bonded_atoms_when_clean_eV": 1.44, "moment_of_the_cell_μB": 1.2, "largest_move_of_a_slab_atom_Å": 0.17, "wavenumbers_cm-1": "219i 72i 39 48 52 89 97 126 128 169 260 261 268 289 416 588 590 735 742 759 813 827 835 852 996 998 1047 1051 1095 1113 1242 1346 1359 1418 1419 1542 1566 3117 3126 3135 3142 3151 3242 3349 3402", "structure_Å": "Hf1 0.00 0.00 2.07; C2 0.84 0.52 4.40; H3 1.65 1.23 4.56; C4 -0.55 0.80 4.44; H5 -1.00 1.78 4.61; C6 -1.25 -0.41 4.25; H7 -2.33 -0.52 4.22; C8 -0.30 -1.45 4.09; H9 -0.53 -2.51 3.95; C10 1.00 -0.88 4.18; H11 1.94 -1.41 4.13; N12 0.52 3.61 2.41; H13 1.14 2.92 2.85; H14 0.75 4.52 2.83; H15 -0.43 3.35 2.69; Hf(s) 2.11 -0.92 -0.05; Hf(s) -1.01 -1.99 -0.06; Hf(s) 1.04 2.21 0.01; Hf(s) -2.03 1.14 -0.05; N(s) 0.03 0.10 -0.05"}}, "run_times": ["a search for a fragment's poses with the learned potential PET-MAD (95 atoms): 707 s on 16 vCPUs (AMD EPYC).", "a search for a step's saddles with the learned potential PET-MAD (95 atoms): 1,391 s on 16 vCPUs (AMD EPYC).", "rev-vdW-DF2 search for a saddle and its ends in our DFT code, with the learned potential PET-MAD choosing the steps (95 atoms): 6,799 s on 16 vCPUs (AMD EPYC).", "rev-vdW-DF2 relaxation of a slab in our DFT code (80 atoms): 41 s on 16 vCPUs (AMD EPYC).", "rev-vdW-DF2 single point on a slab in our DFT code, with a search for lower electronic states, 3 runs (80 to 95 atoms): 50 to 959 s each on 16 vCPUs (AMD EPYC, Intel Xeon).", "r²SCAN+rVV10 single point on a slab in our DFT code, with a search for lower electronic states, 2 runs (80 to 95 atoms): 185 to 881 s each on 16 vCPUs (AMD EPYC).", "optB88-vdW single point on a slab in our DFT code, with a search for lower electronic states, 2 runs (80 to 95 atoms): 68 to 617 s each on 16 vCPUs (AMD EPYC).", "RPBE single point on a slab in our DFT code, with a search for lower electronic states, 2 runs (80 to 95 atoms): 60 to 430 s each on 16 vCPUs (AMD EPYC).", "searches for saddles and their ends with a learned potential, and not DFT (95 atoms): 24 s on one shared H100.", "rev-vdW-DF2 force constants of an adsorbate by finite differences in our DFT code, 3 runs (95 atoms): 950 to 1,677 s each on 16 vCPUs (AMD EPYC, Intel Xeon)."]}